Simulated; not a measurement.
{"formula": "Hf2ZrSe6", "space_group": "C2/m", "property": "Seebeck coefficient against doping and temperature", "of": {"carriers": "holes"}, "method": {"name": "Boltzmann equation at a constant relaxation time, on r²SCAN's bands with spin–orbit coupling and without rVV10", "program": "The DFT code and BoltzTraP2 26.3.1", "known_error": "In our tests on 18 doped crystals with gaps under 1 eV in r²SCAN, it missed 76 measured coefficients by 24 μV/K in the median, and nine in ten by under 100. Our checks add no k-points between the lines that a note describes, so a value can occasionally be off by several times what they show, above all where many bands cross near an edge, as in a supercell."}, "notes": ["Each mass is that of one parabolic band with as many holes and the same conductivity or Seebeck coefficient. Those are of the holes alone, and count the undoped crystal's own among them.", "The values without an axis are for grains of all orientations side by side. In so low a symmetry the axes are the conductivity's principal ones, which are found anew at each doping and temperature.", "While one sign of carrier conducts, the coefficient depends on how the relaxation time changes with energy, and not on its length. The second set of values has scattering in proportion to the density of states, which in doped crystals missed measurements by more, nearly always falling short, and sometimes had the wrong sign.", "Doping only moves the Fermi level in the static crystal's bands, which is crude at 10²¹ per cm³. Phonon drag and polarons are left out, and whether the crystal can be so doped or so heated isn't calculated.", "The remaining notes are on the crystal's structure and ground state.", "With spin–orbit coupling a gap in r²SCAN+rVV10 is usually too narrow, so it needn't be nearer the real one than the gap without."], "caution": "Some of these results are doubtful; see the notes after them.", "values": {"net_doping_per_cm3": [1e+18, 1e+19, 1e+20, 1e+21], "seebeck_coefficient_microvolt_per_K": {"300 K": [403, 217, 98, 31], "600 K": [285, 335, 174, 62], "900 K": [1, 200, 227, 90]}, "seebeck_coefficient_with_scattering_by_density_of_states_microvolt_per_K": {"300 K": [333, 146, 23, 13], "600 K": [348, 240, 81, 28], "900 K": [161, 225, 134, 42]}, "seebeck_coefficient_by_axis_microvolt_per_K": {"best conducting": {"300 K": [400, 214, 91, 30], "600 K": [275, 327, 165, 62], "900 K": [-19, 183, 218, 92]}, "second": {"300 K": [401, 214, 91, 31], "600 K": [313, 326, 165, 61], "900 K": [24, 210, 218, 87]}, "third": {"300 K": [460, 284, 170, 33], "600 K": [204, 427, 247, 66], "900 K": [-1, 228, 280, 92]}}, "conductivity_over_relaxation_time_1e18_per_ohm_m_s": {"300 K": [0.087, 0.83, 6.5, 40], "600 K": [0.11, 0.66, 5.8, 39], "900 K": [0.73, 0.91, 5.2, 38]}, "conductivity_over_relaxation_time_by_axis_1e18_per_ohm_m_s": {"best conducting": {"300 K": [0.13, 1.2, 8.9, 47], "600 K": [0.15, 0.91, 7.6, 46], "900 K": [0.99, 1.2, 6.6, 46]}, "second": {"300 K": [0.13, 1.2, 8.9, 47], "600 K": [0.15, 0.91, 7.6, 46], "900 K": [0.91, 1.2, 6.6, 45]}, "third": {"300 K": [0.011, 0.11, 1.6, 26], "600 K": [0.032, 0.17, 2.0, 25], "900 K": [0.3, 0.36, 2.2, 23]}}, "undoped_seebeck_coefficient_microvolt_per_K": {"300 K": null, "600 K": -4, "900 K": -28}, "undoped_seebeck_coefficient_with_scattering_by_density_of_states_microvolt_per_K": {"300 K": 592, "600 K": 263, "900 K": 147}, "undoped_seebeck_coefficient_by_axis_microvolt_per_K": {"best conducting": {"300 K": 87, "600 K": -13, "900 K": -49}, "second": {"300 K": null, "600 K": null, "900 K": -5}, "third": {"300 K": -557, "600 K": -168, "900 K": -32}}, "undoped_conductivity_over_relaxation_time_1e18_per_ohm_m_s": {"300 K": 0.00031, "600 K": 0.086, "900 K": 0.73}, "undoped_conductivity_over_relaxation_time_by_axis_1e18_per_ohm_m_s": {"best conducting": {"300 K": 0.00045, "600 K": 0.12, "900 K": 0.99}, "second": {"300 K": 0.0004, "600 K": 0.11, "900 K": 0.9}, "third": {"300 K": 8.9e-05, "600 K": 0.031, "900 K": 0.3}}, "undoped_carriers_of_each_sign_per_cm3": {"300 K": 2100000000000000.0, "600 K": 6.8e+17, "900 K": 6.7e+18}, "fermi_level_below_the_valence_band_top_eV": {"300 K": [-0.05, 0.01, 0.12, 0.36], "600 K": [-0.17, -0.06, 0.09, 0.35], "900 K": [-0.19, -0.14, 0.04, 0.33]}, "conductivity_mass_in_electron_masses": {"300 K": [0.32, 0.34, 0.44, 0.7], "600 K": [0.42, 0.43, 0.49, 0.72], "900 K": [0.51, 0.51, 0.55, 0.74]}, "seebeck_mass_in_electron_masses": {"300 K": [0.49, 0.52, 0.75, 1.0], "600 K": [0.68, 0.7, 0.83, 1.1], "900 K": [null, 0.84, 0.9, 1.1]}, "highest_power_factor_over_relaxation_time_1e10_W_per_m_K2_s": {"300 K": 6.5, "600 K": 20, "900 K": 34}, "doping_at_that_power_factor_per_cm3": {"300 K": 2e+20, "600 K": 3e+20, "900 K": 4e+20}, "seebeck_coefficient_at_that_power_factor_microvolt_per_K": {"300 K": 79, "600 K": 122, "900 K": 137}, "with_a_coefficient_of_at_least_100_microvolt_per_K": {"highest_power_factor_over_relaxation_time_1e10_W_per_m_K2_s": {"300 K": 6.1}, "doping_at_that_power_factor_per_cm3": {"300 K": 9e+19}, "seebeck_coefficient_at_that_power_factor_microvolt_per_K": {"300 K": 100}}, "gap_of_these_bands_eV": 0.46}, "structure": {"cell": {"a": 16.725, "b": 3.766, "c": 7.701, "beta": 105.07}, "sites": [["Hf", "4i", 0.333, 0, 0.6664], ["Zr", "2a", 0, 0, 0], ["Se", "4i", 0.1667, 0, 0.0876], ["Se", "4i", 0.1678, 0, 0.5801], ["Se", "4i", 0.4981, 0, 0.7498]], "relaxed_in": "r²SCAN+rVV10", "starting_structure": "a calculated one from the Alexandria database"}, "ground_state": {"method": "r²SCAN+rVV10", "program": "dft", "energy_above_hull_meV_per_atom": 9, "magnetic_order": "none"}, "notes_on_the_results": {"notes": ["The undoped crystal's own electrons and holes change the coefficient by 10 μV/K or more up to 10¹⁸ per cm³ at 600 K and up to 10¹⁹ at 900 K, and the second set's often at heavier doping and lower temperature too. Those values hang on the gap, and on giving electrons and holes the same relaxation time. r²SCAN usually makes a gap too narrow. HSE06 gives these bands a gap of 0.77 eV.", "The bands have a gap of 0.46 eV, against a gap of 0.63 eV without spin–orbit coupling.", "Within 0.3 eV of their top, the valence bands have maxima at Γ (one valley) and at Γ (one valley, 0.10 eV lower).", "The sums count the calculated bands' states within 1.2 eV of the band edges, with BoltzTraP2's limit on the Fermi function's argument (fd._FD_XMAX) set to 60. For the second set, our script finds the mean squared velocity at each energy in bins of 0.005 meV, on up to eight randomly shifted k-meshes.", "BoltzTraP2 interpolated the bands from 1,228 k-points that symmetry leaves distinct, and misses further points near the edges by about 1 meV. The crystal's lattice planes lie up to 8.1 Å apart, so each k-point near a band edge was put on a line of 16 across the zone, at right angles to those planes. As a check, the sums were repeated with lines of half as many, and with a Fourier series that is smoother from one line to the next, each time with other random shifts. That changes the given tables of Seebeck coefficients and conductivities by 3% or less, with a coefficient's size taken as at least 86 μV/K and at most 500. Any that it changes by over 5%, or doesn't give, is null, as is an axis's coefficient wherever its conductivity is. So is any mass or power factor that rests on one, or itself changes by over 10%, or whose best doping isn't settled. A Seebeck mass is also null where the coefficient is under 10 μV/K in size.", "The undoped values hang on the gap, and the coefficient above all on the assumption that electrons and holes have the same relaxation time. At 600 and 900 K the two sets disagree even in its sign, so the bands alone don't settle it. At 300 K they hold only for a perfect crystal, since a real one's defects can outnumber so few carriers.", "The highest power factor is sought among the dopings of 10¹⁷ to 10²¹ per cm³ that give the coefficient the carriers' own sign, and leave the Fermi level within 0.5 eV of the gap. At 300 K its coefficient is under 100 μV/K in size, so the carriers' own conduction of heat would leave a poor thermoelectric.", "The remaining notes are on the crystal's structure and ground state.", "At its size, the gap in r²SCAN+rVV10 is typically 20 to 40% too narrow, by our tests, and can be under half the real one."]}, "run_times": {"this_property": ["r²SCAN single point, 2 runs (9 atoms): 8 s (36 k-points) and 21 s (160 k-points) on 4 vCPUs (AMD EPYC).", "r²SCAN single point with band energies (9 atoms, 96 k-points, bands at 178 k-points): 16 s on 16 vCPUs (AMD EPYC).", "r²SCAN single point with band energies, 2 runs (9 atoms, 96 k-points): 17 s (bands at 21 k-points) and 17 s (bands at 11 k-points) on 4 vCPUs (AMD EPYC).", "r²SCAN+SOC single point with band energies, 4 runs (9 atoms, 96 k-points): from 35 s (bands at 129 k-points) to 1.9 min (bands at 198 k-points) on 16 vCPUs, summing to 4.5 min.", "r²SCAN+SOC single point with band energies, 4 runs (9 atoms, 96 k-points): from 51 s (bands at 190 k-points) to 2.7 min (bands at 191 k-points) on 16 vCPUs (Intel Xeon), summing to 6.8 min.", "BoltzTraP2, band interpolation and Boltzmann transport, 3 runs (9 atoms, 8 bands): from 19 s (1,002 irreducible k-points) to 22 s (1,228 irreducible k-points) on 4 vCPUs (AMD EPYC), summing to 62 s.", "BoltzTraP2, band interpolation and search for valleys (9 atoms, 8 bands, 473 irreducible k-points): 3 s on 4 vCPUs (Intel Xeon).", "Together these used 3.2 vCPU-hours."]}}